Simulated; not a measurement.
{"formula": "C17H15ClN2O5", "space_group": "P-1", "property": "electric field gradients and quadrupole couplings", "method": {"name": "r²SCAN+rVV10", "program": "dft", "known_error": "In our tests on 74 crystals, 83 quadrupole couplings of various elements lay typically 10% from the measured ones, and within 25% four times in five, though small ones can be far off."}, "notes": ["The gradients are for atoms at rest. Vzz is the tensor's principal value of largest size. A coupling is the size of eQVzz/h, for the isotope's tabulated quadrupole moment Q (Stone, IAEA, INDC(NDS)-0833, 2021). A site's number counts its element's sites in the structure's order.", "Our tests had no ²H, and no ¹⁴N in a molecule. Where water or a CH₃, NH₃ or NH₄ group turns, a measured coupling is an average, and can be far smaller."], "caution": "Some of these results are doubtful; see the notes after them.", "structure": {"cell": {"a": 6.984, "b": 7.641, "c": 15.925, "alpha": 84.17, "beta": 83.4, "gamma": 66.06}, "sites": [["C", "2i", 0.0648, 0.4158, 0.171], ["C", "2i", 0.065, 0.7145, 0.3366], ["C", "2i", 0.0718, 0.2372, 0.2042], ["C", "2i", 0.0928, 0.509, 0.6131], ["C", "2i", 0.1014, 0.9779, 0.7248], ["C", "2i", 0.0963, 0.3548, 0.415], ["C", "2i", 0.106, 0.798, 0.7661], ["C", "2i", 0.1106, 0.3332, 0.6516], ["C", "2i", 0.1127, 0.1624, 0.4519], ["C", "2i", 0.1356, 0.4353, 0.8332], ["C", "2i", 0.2356, 0.1646, 0.9304], ["C", "2i", 0.2541, 0.5834, 0.367], ["C", "2i", 0.2597, 0.9609, 0.9392], ["C", "2i", 0.2665, 0.4086, 0.4055], ["C", "2i", 0.2661, 0.5726, 0.087], ["C", "2i", 0.3019, 0.6457, 0.7739], ["C", "2i", 0.3156, 0.4672, 0.8071], ["H", "2i", 0.0415, 0.8438, 0.5405], ["H", "2i", 0.1123, 0.9522, 0.9282], ["H", "2i", 0.1778, 0.1303, 0.5135], ["H", "2i", 0.1808, 0.5792, 0.0326], ["H", "2i", 0.2168, 0.0498, 0.4106], ["H", "2i", 0.2288, 0.5456, 0.6049], ["H", "2i", 0.2563, 0.9823, 0.7116], ["H", "2i", 0.2107, 0.7112, 0.1145], ["H", "2i", 0.2606, 0.235, 0.6734], ["H", "2i", 0.3093, 0.9002, 1.0016], ["H", "2i", 0.3889, 0.6213, 0.36], ["H", "2i", 0.3783, 0.8802, 0.8909], ["H", "2i", 0.4331, 0.5242, 0.0675], ["H", "2i", 0.4431, 0.6685, 0.7517], ["H", "2i", 0.4659, 0.3463, 0.8103], ["O", "2i", 0.1532, 0.2498, 0.855], ["O", "2i", 0.2503, 0.4289, 0.1497], ["O", "2i", 0.2754, 0.2505, 0.9803], ["O", "2i", 0.3285, 0.9685, 0.1477], ["O", "2i", 0.3996, 0.0777, 0.2551], ["N", "2i", 0.0691, 0.8845, 0.2962], ["N", "2i", 0.2819, 0.0809, 0.2034], ["Cl", "2i", 0.4962, 0.7499, 0.5563]], "relaxed_in": "r²SCAN+rVV10", "starting_structure": "a measured one from the Crystallography Open Database"}, "values": {"sites": {"C1": {"Vzz_1e21_V_per_m2": -2.57, "asymmetry": 0.38}, "C2": {"Vzz_1e21_V_per_m2": -2.29, "asymmetry": 0.56}, "C3": {"Vzz_1e21_V_per_m2": 2.95, "asymmetry": 0.5}, "C4": {"Vzz_1e21_V_per_m2": 2.78, "asymmetry": 0.17}, "C5": {"Vzz_1e21_V_per_m2": 3.18, "asymmetry": 0.16}, "C6": {"Vzz_1e21_V_per_m2": 2.69, "asymmetry": 0.24}, "C7": {"Vzz_1e21_V_per_m2": 2.23, "asymmetry": 0.56}, "C8": {"Vzz_1e21_V_per_m2": 2.56, "asymmetry": 0.14}, "C9": {"Vzz_1e21_V_per_m2": 0.91, "asymmetry": 0.19}, "C10": {"Vzz_1e21_V_per_m2": 2.97, "asymmetry": 0.97}, "C11": {"Vzz_1e21_V_per_m2": -4.18, "asymmetry": 0.69}, "C12": {"Vzz_1e21_V_per_m2": 2.39, "asymmetry": 0.14}, "C13": {"Vzz_1e21_V_per_m2": 1.2, "asymmetry": 0.61}, "C14": {"Vzz_1e21_V_per_m2": -3.45, "asymmetry": 0.91}, "C15": {"Vzz_1e21_V_per_m2": 5.13, "asymmetry": 0.01}, "C16": {"Vzz_1e21_V_per_m2": 2.75, "asymmetry": 0.17}, "C17": {"Vzz_1e21_V_per_m2": 2.8, "asymmetry": 0.27}, "H1": {"Vzz_1e21_V_per_m2": 2.84, "asymmetry": 0.05, "isotope": "2H", "quadrupole_coupling_size_MHz": 0.196, "highest_NQR_line_MHz": 0.149}, "H2": {"Vzz_1e21_V_per_m2": 2.77, "asymmetry": 0.03, "isotope": "2H", "quadrupole_coupling_size_MHz": 0.192, "highest_NQR_line_MHz": 0.145}, "H3": {"Vzz_1e21_V_per_m2": 2.79, "asymmetry": 0.04, "isotope": "2H", "quadrupole_coupling_size_MHz": 0.193, "highest_NQR_line_MHz": 0.146}, "H4": {"Vzz_1e21_V_per_m2": 2.68, "asymmetry": 0.09, "isotope": "2H", "quadrupole_coupling_size_MHz": 0.186, "highest_NQR_line_MHz": 0.144}, "H5": {"Vzz_1e21_V_per_m2": 2.74, "asymmetry": 0.03, "isotope": "2H", "quadrupole_coupling_size_MHz": 0.189, "highest_NQR_line_MHz": 0.143}, "H6": {"Vzz_1e21_V_per_m2": 2.84, "asymmetry": 0.08, "isotope": "2H", "quadrupole_coupling_size_MHz": 0.196, "highest_NQR_line_MHz": 0.151}, "H7": {"Vzz_1e21_V_per_m2": 2.63, "asymmetry": 0.09, "isotope": "2H", "quadrupole_coupling_size_MHz": 0.182, "highest_NQR_line_MHz": 0.141}, "H8": {"Vzz_1e21_V_per_m2": 2.7, "asymmetry": 0.09, "isotope": "2H", "quadrupole_coupling_size_MHz": 0.187, "highest_NQR_line_MHz": 0.144}, "H9": {"Vzz_1e21_V_per_m2": 2.86, "asymmetry": 0.08, "isotope": "2H", "quadrupole_coupling_size_MHz": 0.198, "highest_NQR_line_MHz": 0.152}, "H10": {"Vzz_1e21_V_per_m2": 2.84, "asymmetry": 0.04, "isotope": "2H", "quadrupole_coupling_size_MHz": 0.196, "highest_NQR_line_MHz": 0.149}, "H11": {"Vzz_1e21_V_per_m2": 2.9, "asymmetry": 0.06, "isotope": "2H", "quadrupole_coupling_size_MHz": 0.2, "highest_NQR_line_MHz": 0.153}, "H12": {"Vzz_1e21_V_per_m2": 2.78, "asymmetry": 0.04, "isotope": "2H", "quadrupole_coupling_size_MHz": 0.192, "highest_NQR_line_MHz": 0.146}, "H13": {"Vzz_1e21_V_per_m2": 2.77, "asymmetry": 0.1, "isotope": "2H", "quadrupole_coupling_size_MHz": 0.191, "highest_NQR_line_MHz": 0.148}, "H14": {"Vzz_1e21_V_per_m2": 2.81, "asymmetry": 0.07, "isotope": "2H", "quadrupole_coupling_size_MHz": 0.194, "highest_NQR_line_MHz": 0.149}, "H15": {"Vzz_1e21_V_per_m2": 2.8, "asymmetry": 0.06, "isotope": "2H", "quadrupole_coupling_size_MHz": 0.193, "highest_NQR_line_MHz": 0.148}, "O1": {"Vzz_1e21_V_per_m2": 16.6, "asymmetry": 0.54, "isotope": "17O", "quadrupole_coupling_size_MHz": 10.3, "highest_NQR_line_MHz": 2.93}, "O2": {"Vzz_1e21_V_per_m2": 18.3, "asymmetry": 0.72, "isotope": "17O", "quadrupole_coupling_size_MHz": 11.3, "highest_NQR_line_MHz": 3.14}, "O3": {"Vzz_1e21_V_per_m2": -15.2, "asymmetry": 0.14, "isotope": "17O", "quadrupole_coupling_size_MHz": 9.4, "highest_NQR_line_MHz": 2.81}, "O4": {"Vzz_1e21_V_per_m2": -21.9, "asymmetry": 0.61, "isotope": "17O", "quadrupole_coupling_size_MHz": 13.6, "highest_NQR_line_MHz": 3.83}, "O5": {"Vzz_1e21_V_per_m2": -22.3, "asymmetry": 0.58, "isotope": "17O", "quadrupole_coupling_size_MHz": 13.8, "highest_NQR_line_MHz": 3.92}, "N1": {"Vzz_1e21_V_per_m2": -9.84, "asymmetry": 0.24, "isotope": "14N", "quadrupole_coupling_size_MHz": 4.86, "highest_NQR_line_MHz": 3.94}, "N2": {"Vzz_1e21_V_per_m2": -2.39, "asymmetry": 0.12, "isotope": "14N", "quadrupole_coupling_size_MHz": 1.18, "highest_NQR_line_MHz": 0.923}, "Cl": {"Vzz_1e21_V_per_m2": 34.1, "asymmetry": 0.15, "Vzz_axis": "towards a neighbouring C", "isotope": "35Cl", "quadrupole_coupling_size_MHz": 67.4, "highest_NQR_line_MHz": 33.8}}}, "ground_state": {"method": "r²SCAN+rVV10", "program": "dft", "energy_above_hull_meV_per_atom": 360, "magnetic_order": "none"}, "notes_on_the_results": {"notes": ["By Löwdin's projections, Cl's p orbital along the axis of Vzz holds 1.29 electrons, and the two across it 1.94 each on average. These counts move charge from anions to cations, so they compare only between sites with like neighbours, and to about 0.03 electron. In our tests such counts followed large changes of a gradient, but not always those of about 10%.", "Where the asymmetry is near 1, Vzz's sign and axis say little.", "The remaining notes are on the crystal's structure and ground state.", "Its volume ends 9% smaller and its cell's c ends 8% shorter than in the measured structure from which it began. The calculation leaves out thermal and zero-point expansion.", "In our tests on crystals of molecules, so narrow a gap in r²SCAN+rVV10 was typically 25 to 40% narrower than HSE06's, which may itself be too narrow."]}, "run_times": {"this_property": ["r²SCAN+rVV10 single point with electric field gradients (80 atoms, 60 k-points): 35 s on 16 vCPUs (AMD EPYC).", "r²SCAN+rVV10 single point (80 atoms, 60 k-points): 41 s on 16 vCPUs (AMD EPYC).", "Together these used 20 vCPU-minutes."]}}